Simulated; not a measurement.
{"formula": "Ni3S2", "space_group": "R32", "property": "optical response and colour of a metal", "method": {"name": "r²SCAN", "program": "dft", "known_error": "In our tests on 21 metals, its reflectance near 633 nm missed the measured one by 4 percentage points in the median, but by 19 to 28 in copper, TiN and AuAl₂, and in an earlier test by 38 in VN."}, "notes": ["The spectrum is that of independent particles, without local fields or spin–orbit coupling. The free electrons' damping isn't calculated, but taken as 0.1 eV. The transitions between bands are smeared by 0.1 eV, and their lifetimes, which would smooth peaks and dips, are left out.", "A reflectance is a flat surface's at normal incidence, and the colour is that of its mirror reflection in daylight. They and ε are means over polarisations. The film is free-standing and has that mean ε, and the sunlight is AM1.5G. The sphere is far smaller than the wavelength, and a value for a range is a mean over photon energy. The dip is the lowest clear local minimum from 390 to 750 nm, and its place is only rough.", "The lowest plasmon is taken as the first energy at which ε₁ rises through zero with an ε₂ under 2, or under 5 if that zero is sharp. The strongest peak of energy loss can lie far higher. Over 8 eV ε₁ often grazes zero, so the plasmon can be many eV wide, and another zero could have counted. Its energy hasn't been tested against measurement."], "structure": {"cell": {"a": 5.676, "c": 7.059}, "sites": [["Ni", "9d", 0.7449, 0, 0], ["S", "6c", 0, 0, 0.2455]], "relaxed_in": "r²SCAN", "starting_structure": "a measured one from the Crystallography Open Database"}, "values": {"unscreened_plasma_energy_of_free_electrons_eV": 3.18, "polarisation_of_plasmon_and_onset": "none, as they are those of the mean ε", "lowest_plasmon_eV": 22.29, "interband_onset_eV": null, "reflectance_percent": {"450 nm": 54, "550 nm": 59, "633 nm": 63, "650 nm": 65}, "permittivity_at_633_nm": {"ε1": -8.6, "ε2": 15}, "dip_in_reflectance": {"wavelength_nm": 420, "reflectance_percent": 46}, "interband_ε2": {"0.5 eV": 30, "0.75 eV": 65, "1 eV": 56, "1.25 eV": 35, "1.5 eV": 28, "2 eV": 14, "3 eV": 7.3, "5 eV": 4.1}, "plasmonic_quality_−ε1/ε2_at_633_nm": 0.58, "colour_CIELAB": {"L*": 81, "a*": -2, "b*": 5, "C*": 5}, "sunlight_absorbed_by_an_opaque_piece_percent": 38, "daylight_through_a_10_nm_film_percent": 30, "width_of_hyperbolic_range_eV": 0.0, "absorption_of_a_small_sphere_in_water_um2_per_um3": {"400 to 700 nm": 26, "700 to 1350 nm": 4.5}, "mean_interband_ε2_from_800_to_2500_nm": 46}, "ground_state": {"method": "r²SCAN", "program": "dft", "energy_above_hull_meV_per_atom": 0, "magnetic_order": "none"}, "notes_on_the_results": {"notes": ["The free electrons' plasma energy is 3.18 eV (3.1 across c and 3.2 along c). The mean ε₁ first rises through zero at 0.38 eV, but with an ε₂ of 38 that is too damped to count as a plasmon. The lowest zero that is sharp, or has little loss, is the plasmon at 22.29 eV. By axis, the lowest plasmons are: none under 8 eV (a zero at 0.37 eV is too damped) across c and 3.70 eV (a zero at 0.41 eV is too damped) along c.", "Up to 8 eV, the mean ε₂ of the transitions between bands has local peaks of 68 at 0.8 eV and 6.9 at 6.0 eV. It is already over 1 at 0.3 eV, the lowest energy that is looked at, so no onset is given. A clear window, in which it stays under 1 just above the plasmon, is looked for only where the plasmon lies under 5 eV.", "At 633 nm, depending on the polarisation, it reflects 62% across c and 64% along c, a contrast of 3 points by the unrounded values.", "Between 0.5 and 5 eV, a small sphere of it in water absorbs with its most prominent peak at 3.50 eV, where its cross-section for each volume is 82 μm² per μm³ and ε is −1.6 + 3.0i for the polarisation that absorbs most. The sphere's plasmon needs ε₁ near −3.5 and a small ε₂.", "From 3.71 eV to 3.82 eV, ε₁ is negative for one polarisation and positive for another. But to count as hyperbolic it has to be larger in size than ε₂ in both, and no such range is 0.05 eV wide. Within that stretch it comes nearest at 3.75 eV, where ε is −0.50 + 3.0i across c and 0.41 + 2.8i along c."]}, "run_times": {"this_property": ["r²SCAN single point with independent-particle optics (5 atoms, 896 k-points, 37 empty bands): 2.8 min on 4 vCPUs (AMD EPYC)."]}}